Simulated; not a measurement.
{"formula": "Ir2S2BrCl", "space_group": "Pmm2", "property": "effective masses", "method": {"name": "r²SCAN+rVV10 without spin–orbit coupling or phonons, as the bare bands' conductivity masses, averaged over each edge's carriers at 300 K", "program": "The DFT code and BoltzTraP2 26.3.1"}, "notes": ["The layers lie in the ab plane.", "A carrier's mass is the harmonic mean over directions.", "The distance to the next band is the least at one k-point, among the states within 0.1 eV of the edge.", "Spin–orbit coupling on its heavy atoms can change the masses markedly.", "Coordinates of k are in the reciprocal axes of the conventional cell.", "The remaining notes are on the crystal's structure and ground state.", "The ground state's two gaps alone don't show whether spin–orbit coupling has inverted the bands."], "caution": "Some of these results are doubtful; see the notes after them.", "values": {"electron_mass_mₑ": 0.2, "electron_masses_by_direction_mₑ": {"along b": 0.07, "along a": 2.4, "along c": 16}, "electron_mass_within_layers_mₑ": 0.14, "electron_density_of_states_mass_mₑ": 2.1, "effective_density_of_conduction_states_at_300_K_per_cm3": 7.8e+19, "conduction_bottom_at": "zone-boundary point k = (0, 0, 0.5)", "distance_to_the_next_conduction_band_eV": 0.0, "hole_mass_mₑ": 0.18, "hole_masses_by_direction_mₑ": {"along b": 0.067, "along a": 1.3, "along c": 1.4}, "hole_mass_within_layers_mₑ": 0.13, "hole_density_of_states_mass_mₑ": 0.44, "effective_density_of_valence_states_at_300_K_per_cm3": 7.4e+18, "valence_top_at": "zone-boundary point k = (0, 0, 0.5)", "distance_to_the_next_valence_band_eV": 0.78}, "structure": {"cell": {"a": 3.558, "b": 4.608, "c": 7.635}, "sites": [["Ir", "1a", 0, 0, 0], ["Ir", "1d", 0.5, 0.5, 0.266], ["S", "1b", 0, 0.5, 0.0692], ["S", "1c", 0.5, 0, 0.1961], ["Br", "1b", 0, 0.5, 0.5032], ["Cl", "1c", 0.5, 0, 0.7837]], "relaxed_in": "r²SCAN+rVV10", "starting_structure": "a calculated one, made by putting other elements into a structure from the Materials Project or the Crystallography Open Database and relaxing it with the learned potential PET-OMat"}, "ground_state": {"method": "r²SCAN+rVV10", "program": "dft", "energy_above_hull_meV_per_atom": 22, "magnetic_order": "none"}, "notes_on_the_results": {"notes": ["The gap of these bands, 0.32 eV, is well under HSE06's with spin–orbit coupling, 1.26, so a light band's mass is probably too light.", "The remaining notes are on the crystal's structure and ground state.", "The crystal's relaxation moved far from the starting structure.", "In r²SCAN+rVV10, a gap as narrow as this crystal's is often half the real one, or less."], "on_the_method": {"known_error": "These bands' gap is far from HSE06's, which our tests don't cover, and a light band's mass can then be off by a factor of two or more."}}, "run_times": {"this_property": ["r²SCAN+rVV10 single point with band energies (6 atoms, 180 k-points, bands at 90 k-points): 11 s on 4 vCPUs (AMD EPYC).", "r²SCAN+rVV10 single point with band energies, 5 runs (6 atoms, 180 k-points): from 4 s (bands at 193 k-points) to 10 s (bands at 320 k-points) on 16 vCPUs, summing to 34 s.", "BoltzTraP2, band interpolation and Boltzmann transport (6 atoms, 3 bands, 686 irreducible k-points): 34 s on 4 vCPUs (AMD EPYC).", "Together these used 12 vCPU-minutes."]}}